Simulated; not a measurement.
{"formula": "HfTiN", "space_group": "P3m1", "property": "plasma frequency and Fermi velocity", "method": {"name": "r²SCAN", "program": "The DFT code and BoltzTraP2 26.3.1", "known_error": "In our tests on 28 metals, its plasma frequencies missed the measured ones by 13% in the median and were mostly too high, most of all in the magnets Fe and FeSn, at 1.7 and 2.6 times the measured."}, "notes": ["BoltzTraP2 interpolated the bands from 523 irreducible k-points. The sums over the Fermi surface are at 300 K, without spin–orbit coupling. The plasma frequency is Drude's, unscreened. All electrons are taken to have one mean free path λ, which isn't calculated. Correlations that make electrons heavier are left out.", "These are the figures of the magnetic order that is given, and can change much with that order."], "caution": "The crystal's structure or ground state is in some doubt; see the notes after the results.", "structure": {"cell": {"a": 3.122, "c": 4.969}, "sites": [["Hf", "1a", 0, 0, 0], ["Ti", "1b", "1/3", "2/3", 0.4912], ["N", "1c", "2/3", "1/3", 0.2644]], "relaxed_in": "r²SCAN", "starting_structure": "a calculated one from the Alexandria database"}, "values": {"plasma_frequency_eV": 3.88, "rms_fermi_velocity_1e5_m_per_s": 3.08, "resistivity_times_mean_free_path_1e-16_ohm_m2": 11.3, "lowest_plasma_frequency_eV": 3.81, "highest_plasma_frequency_eV": 4.01, "resistivity_times_mean_free_path_along_best_axis_1e-16_ohm_m2": 10.7, "resistivity_times_mean_free_path_along_worst_axis_1e-16_ohm_m2": 11.6, "spin_polarisation_of_current_percent": 5}, "ground_state": {"method": "r²SCAN", "program": "dft", "energy_above_hull_meV_per_atom": 65, "magnetic_order": "ferromagnetic", "kind_of_order_is_decided_in_this_method": false}, "notes_on_the_results": {"notes": ["The plasma frequency is 3.81 eV in the ab plane and 4.01 along c, with a root mean square of 3.88.", "The resistivity times λ is 11.6 × 10⁻¹⁶ Ω m² in the ab plane and 10.7 along c, with a harmonic mean of 11.3.", "The mean plasma frequency is 2.82 eV for the majority spin and 2.67 eV for the minority spin, which add in squares. In these sums the two spins have 0.33 and 0.51 states per eV and atom, with root-mean-square velocities of 3.56 and 2.73 × 10⁵ m/s. With one relaxation time, the current's spin polarisation is 5%, in favour of the majority spin.", "The remaining notes are on the crystal's structure and ground state.", "Another structure of this formula, one from OQMD in space group Cmmm, lies 46 meV per atom below the crystal.", "The magnetic order is undecided, since the lowest states are too close to rank with confidence. DFT often gives a metal weak moments that the real one lacks, so this one's may not be real."]}, "run_times": {"this_property": ["r²SCAN single point with band energies, 3 runs (3 atoms, 6,048 k-points, spin-polarised): from 15 s (bands at 238 k-points) to 19 s (bands at 523 k-points) on 16 vCPUs (AMD EPYC), summing to 51 s.", "BoltzTraP2, band interpolation and Boltzmann transport, 2 runs (3 atoms): 6 s (5 bands, 238 irreducible k-points) and 8 s (6 bands, 523 irreducible k-points) on 4 vCPUs (AMD EPYC).", "Together these used 15 vCPU-minutes."]}}